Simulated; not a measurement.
{"film": "amorphous In–Ga–Zn oxide (In:Ga:Zn = 3:2:1)", "defect": "one N in place of an O", "series": "N atoms in place of O in amorphous In–Ga–Zn oxide (In:Ga:Zn = 3:2:1), from site to site", "method": "Plane-wave PAW DFT in our DFT code, at the one k-point (¼, ¼, ¼) and at the film's own fixed lattice. r²SCAN found the structures, with the middle of a smooth cutoff at 330 eV in the searches and then at 540 eV. HSE06, DD-PBE0 and HISS are single points at those structures, at 510 eV. DD-PBE0 has 1/ε∞ = 0.267 of exact exchange, by the film's calculated ε∞, and HISS is a double range-separated hybrid. An even number of electrons was relaxed without spin, and then tested for a lower magnetic state in r²SCAN, but not in the hybrids. \"HSE06, relaxed\" is no single point, but has each structure converged again in HSE06. At each charge DFT relaxed starting structures about the site. Where a first round of those gave a form of the wanted sort, with an even number of electrons, a learned potential proposed more. The lowest form of that sort was taken, which needn't be the lowest in the cell. Where hops were searched, it then settled, step by step, into any lower minimum that it reaches with its charge kept, either over less than 0.2 eV or, if that minimum is no hop away, by a way no higher than its lowest hop. The film wasn't annealed about it. At −1 it's the ion N³⁻ at the chosen O's site, or within 2.5 Å of it. At 0 that N has one hole, and at +1 it's bonded to a neighbouring O, wherever the two then lie. A lone N with two holes, or one that is bonded to several O, wasn't searched. A single hole counts as trapped if two atoms have at least 0.45 of its spin in r²SCAN, by Hirshfeld's moments. r²SCAN tends to spread a hole, and to distort the film too little about it. It may find none where a hybrid would, and the hybrids' single points may bind one too weakly. That, or a missed form, would make the correlation energy U too low. A formation energy has the Fermi level at the same method's conduction edge, counts N from ½N₂ and O from ½O₂ at rest, and has Kumagai and Oba's correction for a charge's images. A level (q/q′) is the Fermi level at which those charges' lowest forms tie. Unless they say otherwise, levels are counted from the same method's conduction edge in the perfect cell, with its atoms at rest, so a positive one is in the band. The valence edge is that cell's highest filled level, and a level under it means that the holes would rather be in the band. Two charges' forms may lie at different places, and what is calculated from both then includes the energy of that move. The edges are from a 2×2×2 mesh through Γ. Electrons that spread over more than a quarter of the atoms are the band's, and give no value. Atoms' charges and spins, lengths and harmonic wavenumbers are r²SCAN's, the last with all but the defect's own atoms held. A free energy adds the ideal gases, those atoms' modes and an O₂'s spin states, less the chosen O's three modes for each O of the film that those atoms include or replace, and no other change in the film's vibrations or edges. To see whether the glass itself had relaxed, each of r²SCAN's forms was undone and relaxed, which can miss a gain. A form one hop away wasn't, and may include one. It's the end of a hop that was recorded, and others may end lower. In, Ga and Zn count as bonded to O, F or N within 2.65, 2.35 and 2.5 Å, and to Cl within 0.35 more. Two anions are bonded within 2.1 Å, or 2.3 with Cl. A metal's count of O leaves out an added O₂. Its bond to O is broken or made if it passes that length by 0.15 Å on both sides. Coordinates are in Å from the middle of the defect's anions, or from the O that has most of a lone hole, as are a form's distances to the chosen site and to other forms. The film's change leaves out any atom that is added or taken out, with its bonds.", "film's_making": "The film is modelled by 8 cubic, periodic and stoichiometric cells of 174 atoms, with no surface and no hydrogen of their own. A learned potential cooled each from a melt, at 10 K/ps from 1,900 to 700 K, at no pressure. r²SCAN relaxed the cells to zero pressure, though a cube keeps a shear stress of about 1 GPa, and aged them: it put a vacancy (neutral, and +2) or a proton at each O, or a hydride beside each metal atom, relaxed, undid that and relaxed again, and kept any form that was over 0.04 eV lower with no O–O or metal–metal bond. A wider search can still find lower ones. A sputtered or ALD film isn't made so, and its structure may differ.", "known_errors": "At 30 sites of ten such defects in three compositions, r²SCAN's search was repeated with up to twice the starts and other random shakes. Of their 55 forms, 51 kept their energy within 0.05 eV. The other four differed by 0.3 to 0.5 eV (20 to 35% of r²SCAN's mean gap), two each way, so a search can miss a lower form. In cells four times as large, relaxed again in r²SCAN at the lower cutoff and with no new search, 55 formation energies moved by 0.13 eV, and 39 levels by 0.12 (root mean squares; both about 9% of that gap). Those of charged added O, of two holes and of two trapped electrons moved by up to 0.5. At the same structures, 16 r²SCAN levels differed in VASP by 0.04 eV, and 47 formation energies by 0.08 (root mean squares; 3 and 6% of that gap). From each method's conduction edge, 27 two-electron levels of added O, and of N, F or Cl in an O's place, lay on average 0.60 eV higher in r²SCAN than in the RPA with G₀W₀'s edge, and 0.42 higher in HSE06 (20 and 14% of G₀W₀'s gap). DD-PBE0's and HISS's differed from the RPA's by 2 and 4% of it (root mean squares).", "lab_check": "No energy or level of this defect in an amorphous film was compared with a measurement, so those and their trends with composition are unchecked. In crystals, the enthalpies of making Zn₃N₂, GaN and InN from their metals' oxides and N₂, with O₂ given off, were compared with measured ones, at 298 K and with r²SCAN's harmonic modes. HSE06's were 8% too low (0.39 eV for each N; a root mean square), which misses our bar of 0.2 eV, DD-PBE0's 8%, r²SCAN's 6% and HISS's 3%. HSE06's changes between metals were off by 22% of the measured changes, within our bar of 50%. In crystalline ZnO, the (0/−1) level's depth under the conduction edge was compared with a measured optical threshold. HSE06's was 45% too shallow (0.95 eV), which misses our bar of 0.3 eV, r²SCAN's 72%, DD-PBE0's 30% and HISS's 27%, though a threshold can overstate a level's depth. There HSE06 puts most of the neutral form's hole on N, as is observed. The level's change between oxides is unchecked. HSE06's gap of amorphous InGaZnO₄ is 21% under measured ones, and DD-PBE0's and HISS's are 8 to 9% over.", "cell": {"atoms": "In36 Ga24 Zn12 O102", "side_Å": 13.09, "film's_density_g/cm³": 6.15}, "site": "cell 6, site 108 (InGa2), an O that was chosen at random, apart from its cell's others", "that_O_in_the_perfect_film": {"its_metals_(and_how_many_O_each_has)": "Ga at 1.85 Å (4 O), Ga at 1.88 Å (4 O), In at 2.20 Å (5 O)", "Bader_charge_e": -1.32, "electron's_potential_energy_over_the_mean_at_O_eV": -0.1, "atoms_within_3.5_Å_of_it_xyz": "O 0.00 0.00 0.00; Ga 0.29 1.81 0.20; Ga 0.36 -1.05 1.52; In -0.05 -0.49 -2.14; O 1.00 -2.16 -1.46; O -1.81 0.69 -2.11; O -1.21 -0.87 2.48; O -0.41 2.32 1.80; O 2.07 2.21 0.10; O 2.04 -0.65 2.18; O -0.22 2.85 -1.27; O 1.62 0.70 -2.73; O 0.86 -2.89 1.43; Ga -3.17 0.06 -1.05; O -3.36 0.51 0.72"}, "cell's_gap_eV": {"r²SCAN": 1.32, "HSE06": 2.42, "DD-PBE0": 3.28, "HISS": 3.38, "HSE06, relaxed": 2.48}, "calculated_static_permittivity_in_the_correction": 14.0, "charges": [{"charge": "+1", "starting_structures": "42", "it_is": "N bonded to an O", "bonds": ["O–N at 1.485 Å"], "its_anions": [{"atom": "O", "its_metals_(and_how_many_O_each_has)": "Ga at 1.87 Å (4 O), In at 2.16 Å (6 O)", "Bader_charge_e": -0.91}, {"atom": "N", "its_metals_(and_how_many_O_each_has)": "Ga at 1.88 Å (3 O), Ga at 1.98 Å (3 O)", "Bader_charge_e": -0.88}], "from_the_chosen_site_Å": 0.99, "film's_change": {"furthest_move": "O by 1.47 Å", "move_over_0.5_Å": "4 O, 1 Ga and 2 In", "bonds_broken": "1 In–O, 1 Ga–O and 1 Zn–O", "bonds_made": "3 In–O and 2 Ga–O"}, "atoms_within_3.5_Å_xyz": "O -0.33 -0.20 -0.63; N 0.33 0.21 0.63; Ga -2.18 -0.35 -0.38; Ga 1.22 1.86 0.50; Ga 1.19 -1.13 1.81; In 1.04 -0.68 -2.23; O -2.45 0.14 1.36; O 1.93 -2.01 -0.87; In -1.31 1.66 2.26; O 0.74 2.94 -0.93; O -0.17 -1.10 3.07; O 0.66 2.48 2.18; O 2.38 0.88 -2.21; O -2.72 -2.16 -0.36", "its_own_atoms'_wavenumbers_cm⁻¹": [864, 670, 626, 399, 322, 216], "highest_filled_Kohn–Sham_level,_where_it's_over_the_valence_edge_and_lies_at_the_defect,_from_the_conduction_edge_eV": {"r²SCAN": -1.16, "HSE06": -2.09, "DD-PBE0": -2.94, "HISS": -2.98, "HSE06, relaxed": -1.73}, "formation_energy_eV": {"r²SCAN": 5.23, "HSE06": 5.36, "DD-PBE0": 5.77, "HISS": 6.12, "HSE06, relaxed": 5.41}, "of_which_the_images'_correction_in_r²SCAN_eV": 0.07, "to_add_for_a_free_energy_eV": {"against": "1 bar of N₂ and 0.2 bar of O₂"}}, {"charge": "0", "starting_structures": "7, of which 1 shared their charge with a band, or had no bond to hold it", "its_anions": [{"atom": "N", "its_metals_(and_how_many_O_each_has)": "Ga at 1.90 Å (3 O), Ga at 1.93 Å (3 O), In at 2.22 Å (4 O)", "Bader_charge_e": -1.16, "spin": 0.79}], "atoms_with_at_least_0.1_of_the_hole's_spin": [{"atom": "N", "its_metals_(and_how_many_O_each_has)": "Ga at 1.90 Å (3 O), Ga at 1.93 Å (3 O), In at 2.22 Å (4 O)", "Bader_charge_e": -1.16, "spin": 0.79, "is_the_defect's_own_atom": true}], "from_the_chosen_site_Å": 0.05, "film's_change": {"furthest_move": "Ga by 0.07 Å"}, "atoms_within_3.5_Å_xyz": "N 0.00 0.00 0.00; Ga 0.28 1.87 0.22; Ga 0.35 -1.05 1.58; In -0.07 -0.44 -2.17; O 1.01 -2.11 -1.46; O -1.85 0.75 -2.11; O -1.23 -0.85 2.53; O -0.44 2.42 1.80; O 2.06 2.27 0.11; O 2.04 -0.63 2.22; O -0.24 2.92 -1.26; O 1.62 0.74 -2.73; O 0.86 -2.88 1.47; Ga -3.20 0.11 -1.04; O -3.34 0.54 0.74", "formation_energy_eV": {"r²SCAN": 4.47, "HSE06": 4.54, "DD-PBE0": 4.54, "HISS": 4.61, "HSE06, relaxed": 4.54}}, {"charge": "−1", "starting_structures": "25", "it_is": "a nitride ion", "its_anions": [{"atom": "N", "its_metals_(and_how_many_O_each_has)": "Ga at 1.85 Å (3 O), Ga at 1.87 Å (3 O), In at 2.11 Å (4 O)", "Bader_charge_e": -1.6}], "from_the_chosen_site_Å": 0.25, "film's_change": {"furthest_move": "O by 0.18 Å"}, "atoms_within_3.5_Å_xyz": "N 0.00 0.00 0.00; Ga 0.48 1.77 0.18; Ga 0.55 -1.00 1.48; In 0.19 -0.46 -2.05; O -0.97 -0.92 2.58; O -1.66 0.71 -2.29; O 1.26 -2.22 -1.55; O -0.14 2.45 1.79; Ga -2.88 0.10 -1.07; O -0.02 2.88 -1.29; O 2.25 -0.64 2.20; O 2.26 2.30 0.04; O -3.13 0.55 0.71; O 1.09 -2.88 1.43; O 1.86 0.70 -2.77; O -2.88 -1.76 -0.74; In -2.15 1.82 2.00", "its_own_atoms'_wavenumbers_cm⁻¹": [726, 663, 295], "highest_filled_Kohn–Sham_level,_where_it's_over_the_valence_edge_and_lies_at_the_defect,_from_the_conduction_edge_eV": {"r²SCAN": -0.44, "HSE06": -1.28, "DD-PBE0": -2.11, "HISS": -2.06, "HSE06, relaxed": -1.32}, "formation_energy_eV": {"r²SCAN": 4.32, "HSE06": 4.15, "DD-PBE0": 3.8, "HISS": 3.98, "HSE06, relaxed": 4.09}, "of_which_the_images'_correction_in_r²SCAN_eV": 0.11, "to_add_for_a_free_energy_eV": {"against": "1 bar of N₂ and 0.2 bar of O₂", "100 °C": -0.05}}], "between_the_charges'_forms_in_r²SCAN_Å": {"+1 and 0": 1.0, "+1 and −1": 0.8, "0 and −1": 0.2}, "levels_from_the_conduction_edge_eV": {"(+1/−1)": {"r²SCAN": -0.45, "HSE06": -0.61, "DD-PBE0": -0.98, "HISS": -1.07, "HSE06, relaxed": -0.66}, "(+1/0)": {"r²SCAN": -0.75, "HSE06": -0.82, "DD-PBE0": -1.23, "HISS": -1.52, "HSE06, relaxed": -0.88}, "(0/−1)": {"r²SCAN": -0.15, "HSE06": -0.39, "DD-PBE0": -0.74, "HISS": -0.63, "HSE06, relaxed": -0.44}}, "those_levels_over_the_valence_edge_eV": {"(+1/−1)": {"r²SCAN": 0.87, "HSE06": 1.81, "DD-PBE0": 2.29, "HISS": 2.3, "HSE06, relaxed": 1.82}, "(+1/0)": {"r²SCAN": 0.57, "HSE06": 1.59, "DD-PBE0": 2.05, "HISS": 1.86, "HSE06, relaxed": 1.61}, "(0/−1)": {"r²SCAN": 1.17, "HSE06": 2.02, "DD-PBE0": 2.54, "HISS": 2.75, "HSE06, relaxed": 2.04}}, "correlation_energy_U,_the_second_electron's_level_less_the_first's_eV": {"r²SCAN": 0.6, "HSE06": 0.43, "DD-PBE0": 0.49, "HISS": 0.89, "HSE06, relaxed": 0.43}, "stablest_of_these_charges_at_the_conduction_edge,_before_any_hop": {"r²SCAN": "−1", "HSE06": "−1", "DD-PBE0": "−1", "HISS": "−1", "HSE06, relaxed": "−1"}, "those_methods_agree_on_it": true, "formation_energy_of_this_site's_bare_vacancy,_before_any_settling_elsewhere,_by_charge_eV": {"+2": {"r²SCAN": 2.99, "HSE06": 3.24, "DD-PBE0": 4.03, "HISS": 4.49, "HSE06, relaxed": 3.36}, "0": {"r²SCAN": 4.12, "HSE06": 4.0, "DD-PBE0": 4.04, "HISS": 4.45, "HSE06, relaxed": 4.0}}, "energy_of_filling_it_from_½N₂,_with_electrons_at_the_conduction_edge_eV": {"from charge 0 to −1": {"r²SCAN": 0.2, "HSE06": 0.15, "DD-PBE0": -0.24, "HISS": -0.47, "HSE06, relaxed": 0.09}, "from charge +2 to −1": {"r²SCAN": 1.33, "HSE06": 0.9, "DD-PBE0": -0.23, "HISS": -0.52, "HSE06, relaxed": 0.73}}, "note_on_the_runs": "A run of rough relaxations has up to four, with the time of all and the steps of the longest.", "run_times": ["rough r²SCAN relaxations of a search, in our DFT code, 35 runs (174 atoms): 90 to 1,308 s each on 4 vCPUs (AMD EPYC, Intel Xeon).", "relaxations with a learned potential, and not DFT, 2 runs (174 atoms): 7 s each on one shared H100.", "r²SCAN relaxation and single point, in our DFT code, 4 runs (174 atoms): 208 to 531 s each on 8 vCPUs (AMD EPYC, Intel Xeon).", "single points in HSE06, DD-PBE0, HISS, with the search for lower states, in our DFT code, 3 runs (174 atoms): 46 to 100 s each on one H100.", "HSE06 relaxation and single point, in our DFT code, 3 runs (174 atoms): 32 to 47 s each on one H100.", "r²SCAN force constants by finite differences, in our DFT code, 3 runs (174 atoms): 322 to 464 s each on 8 vCPUs (AMD EPYC, Intel Xeon).", "the molecule N₂ in each method, with its modes, in our DFT code (2 atoms): 489 s on 8 vCPUs (Intel Xeon).", "the molecule O₂ in each method, in our DFT code (2 atoms): 291 s on 8 vCPUs (AMD EPYC).", "rough r²SCAN relaxations of a search, in our DFT code (174 atoms): 59 s on 8 vCPUs (AMD EPYC).", "single points in HSE06, DD-PBE0, HISS, with the search for lower states, in our DFT code (174 atoms): 38 s on one H200.", "HSE06 relaxation and single point, in our DFT code (174 atoms): 22 s on one H200.", "single points in r²SCAN, HSE06, DD-PBE0, HISS, with the search for lower states, in our DFT code (174 atoms): 124 s on one H200.", "single points in HSE06, with the search for lower states, in our DFT code (174 atoms): 36 s on one H200."]}